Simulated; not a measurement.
{"formula": "Mg6Ir2Pd", "space_group": "P-3m1", "property": "Bader charges", "method": {"name": "r²SCAN, with Bader's analysis of the density", "program": "our DFT code", "known_error": "In our tests on over 100 crystals, our DFT code's and VASP's mean charges of an element differed by 0.01 e in the median, and by about 0.3 e at most, in perchlorates, where our DFT code's match a calculation with all the electrons."}, "notes": ["Sites are numbered by element in the order of the structure's list, and are given only where an element's atoms differ by 0.05 e or more.", "A Bader charge is not an oxidation state: in a salt it's usually smaller, and in an alloy it also counts how the atoms share the space.", "Our own script averages the atoms' charges, and gives any maximum of the density on a bond between two like atoms of a non-metal or metalloid to those atoms.", "Electrons between the atoms, as in an electride, count as an atom's unless the density has a maximum there.", "The values leave out spin–orbit coupling."], "structure": {"cell": {"a": 4.518, "c": 8.427}, "sites": [["Mg", "2c", 0, 0, 0.3], ["Mg", "2d", "1/3", "2/3", 0.0928], ["Mg", "2d", "1/3", "2/3", 0.4328], ["Ir", "2d", "1/3", "2/3", 0.7561], ["Pd", "1a", 0, 0, 0]], "relaxed_in": "r²SCAN", "starting_structure": "a calculated one from the Alexandria database"}, "values": {"mean_charges_e": {"Mg": 1.53, "Ir": -3.78, "Pd": -1.62}, "charges_of_unlike_sites_e": {"Mg1": 1.52, "Mg2": 1.58, "Mg3": 1.49}, "mean_basin_volumes_Å3": {"Mg": 6.1, "Ir": 43.3, "Pd": 25.8}}, "ground_state": {"method": "r²SCAN", "program": "our DFT code", "energy_above_hull_meV_per_atom": 24, "magnetic_order": "none"}, "run_times": {"this_property": ["Our DFT code, r²SCAN single point with Bader charges (9 atoms, 726 k-points): 14 s on 4 vCPUs (AMD EPYC)."]}}